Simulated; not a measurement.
{"formula": "AlTeSe4", "space_group": "P2/m", "property": "one free layer's structure and bands, and the energy to peel it off the crystal", "method": {"name": "r²SCAN+rVV10", "program": "dft", "known_error": "In our tests its exfoliation energies lay within the wide scatter of measurements for three crystals and 35% under the one measurement for a fourth, and of gapless layers only graphene has been compared, whose work function it put 0.3 eV too low."}, "notes": ["The layer's values leave out spin–orbit coupling.", "The shortest contact between the crystal's layers is Se–Se.", "The layer was relaxed with about 14 Å of vacuum between its images, keeping its symmetry, and wasn't tested for distortions or unstable vibrations. Its cell is converged to about 0.3% by its stress, with any steps made between relaxations in fixed cells.", "The space group and the ground state are the bulk crystal's, as are the sizes of the errors in the later notes, though their warnings about the method hold for the layer too."], "caution": "Some of these results are doubtful; see the notes after them.", "values": {"exfoliation_energy_meV_per_Å2": 17.5, "exfoliation_energy_meV_per_atom": 70, "exfoliation_energy_from_a_better_stacking_meV_per_Å2": 18.1, "layer_band_gap_eV": 0.0, "layer_states_at_fermi_level_per_eV_per_atom": 0.29, "layer_work_function_eV": 5.91, "layer_magnetic_order": "none", "layer_thickness_between_outermost_nuclei_Å": 3.19, "layer_strain_when_freed_percent": {"least": -0.5, "greatest": 0.1}, "layer_spacing_in_the_crystal_Å": 6.21, "shortest_contact_between_layers_Å": 3.5}, "structure": {"free_layer": {"layer_group_in_its_standard_setting": "p2/m11", "cell": {"a": 3.708, "b": 6.439, "gamma": 90.0}, "columns": ["element", "x", "y", "height_Å"], "atoms": [["Al", 0.0, 0.0, 0.0], ["Te", 0.5, 0.5, 0.0], ["Se", 0.0, 0.3094, -1.593], ["Se", 0.5, 0.8509, -1.493], ["Se", 0.5, 0.1491, 1.493], ["Se", 0.0, 0.6906, 1.593]], "relaxed_in": "r²SCAN+rVV10"}, "bulk_crystal": {"cell": {"a": 6.47, "b": 3.704, "c": 6.594, "beta": 109.67}, "sites": [["Al", "1a", 0, 0, 0], ["Te", "1e", 0.5, 0.5, 0], ["Se", "2m", 0.2216, 0, 0.7417], ["Se", "2n", 0.2321, 0.5, 0.2402]], "relaxed_in": "r²SCAN+rVV10", "starting_structure": "a calculated one from the Alexandria database"}}, "ground_state": {"method": "r²SCAN+rVV10", "program": "dft", "energy_above_hull_meV_per_atom": 80, "magnetic_order": "none"}, "notes_on_the_results": {"notes": ["By an estimate from runs of rigid layers, the crystal would gain 0.6 meV/Å² by sliding its layers to another stacking."]}, "run_times": {"this_property": ["r²SCAN+rVV10 single point, 8 runs (6 atoms, 1,485 k-points): 12 to 27 s each on 16 vCPUs, summing to 2.6 min.", "r²SCAN+rVV10 single point, 2 runs (6 atoms, 135 k-points, cell with vacuum): 19 to 20 s each on 4 vCPUs (AMD EPYC).", "r²SCAN+rVV10 relaxation in a fixed cell, 4 runs (6 atoms, 135 k-points, cell with vacuum): from 9 s (4 steps) to 12 s (5 steps) on 16 vCPUs (AMD EPYC), summing to 43 s.", "r²SCAN+rVV10 single point with band energies (6 atoms, 135 k-points, bands at 176 k-points, cell with vacuum): 14 s on 16 vCPUs (AMD EPYC).", "Together these used 59 vCPU-minutes."]}}